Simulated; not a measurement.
{"formula": "Mg3ZnAl", "space_group": "C2/m", "property": "plasma frequency and Fermi velocity", "method": {"name": "r²SCAN", "program": "The DFT code and BoltzTraP2 26.3.1", "known_error": "In our tests on 28 metals, its plasma frequencies missed the measured ones by 13% in the median and were mostly too high, most of all in the magnets Fe and FeSn, at 1.7 and 2.6 times the measured."}, "notes": ["BoltzTraP2 interpolated the bands from 5969 irreducible k-points. The sums over the Fermi surface are at 300 K, without spin–orbit coupling. The plasma frequency is Drude's, unscreened. All electrons are taken to have one mean free path λ, which isn't calculated. Correlations that make electrons heavier are left out."], "values": {"plasma_frequency_eV": 6.26, "rms_fermi_velocity_1e5_m_per_s": 9.46, "resistivity_times_mean_free_path_1e-16_ohm_m2": 12.5, "lowest_plasma_frequency_eV": 5.7, "highest_plasma_frequency_eV": 6.83, "resistivity_times_mean_free_path_along_best_axis_1e-16_ohm_m2": 11.0, "resistivity_times_mean_free_path_along_worst_axis_1e-16_ohm_m2": 14.5}, "structure": {"cell": {"a": 10.325, "b": 4.543, "c": 8.509, "beta": 93.64}, "sites": [["Mg", "4i", 0.0863, 0, 0.3461], ["Mg", "4i", 0.1367, 0, 0.9234], ["Mg", "4i", 0.3928, 0, 0.3546], ["Zn", "4i", 0.2504, 0, 0.6195], ["Al", "4i", 0.4162, 0, 0.872]], "relaxed_in": "r²SCAN", "starting_structure": "a calculated one from the Alexandria database"}, "ground_state": {"method": "r²SCAN", "program": "dft", "energy_above_hull_meV_per_atom": 78, "magnetic_order": "none"}, "notes_on_the_results": {"notes": ["The plasma frequency is 6.83 eV at 14° from [101], 6.20 at 3° from [10−1] and 5.70 along b, with a root mean square of 6.26. On their own k-mesh, these sums have 0.33 states per eV and atom at the Fermi level.", "The resistivity times λ is 11.0 × 10⁻¹⁶ Ω m² at 15° from [101], 12.4 at 4° from [10−1] and 14.5 along b, with a harmonic mean of 12.5."]}, "run_times": {"this_property": ["r²SCAN single point with band energies, 11 runs (10 atoms, 240 k-points): from 9 s (bands at 105 k-points) to 41 s (bands at 1,989 k-points) on 16 vCPUs, summing to 3.8 min.", "BoltzTraP2, band interpolation and Boltzmann transport, 4 runs (10 atoms, 7 bands): from 12 s (105 irreducible k-points) to 36 s (2,100 irreducible k-points) on 4 vCPUs (AMD EPYC), summing to 78 s.", "BoltzTraP2, band interpolation and Boltzmann transport (10 atoms, 7 bands, 5,969 irreducible k-points): 95 s on 32 vCPUs (Intel Xeon).", "Together these used 1.9 vCPU-hours."]}}